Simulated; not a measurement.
{"formula": "ZrC", "space_group": "Fm-3m", "property": "pair of antisites", "of": {"defect": "C and Zr on each other's sites", "ends_as": "another defect, in which an exchanged atom lies far from the site that it was given", "charge": 0}, "method": {"name": "r²SCAN supercell, relaxed in a fixed cell", "program": "dft", "known_error": "It wasn't checked against measurement; in seven tests a larger cell changed it by up to 0.34 eV, and may change it by more where the two atoms aren't neighbours or leave their sites."}, "notes": ["Two nearby atoms of unlike elements, from among C and Zr, were exchanged in a supercell of 54 atoms that repeats every 10.0 Å, and all atoms were relaxed in the fixed cell."], "caution": "Some of these results are doubtful; see the notes after them.", "values": {"energy_to_exchange_two_nearby_atoms_eV": 16.85}, "structure": {"cell": {"a": 4.711}, "sites": [["Zr", "4a", 0, 0, 0], ["C", "4b", 0.5, 0.5, 0.5]], "relaxed_in": "r²SCAN", "starting_structure": "a measured one from the Crystallography Open Database"}, "ground_state": {"method": "r²SCAN", "program": "dft", "energy_above_hull_meV_per_atom": 0, "magnetic_order": "none"}, "notes_on_the_results": {"notes": ["The cheapest pair that stays exchanged is C–Zr (4.08 Å), whose exchange takes 16.85 eV.", "The exchanged C ends 1.3 Å from the site that it was given, so the energy is that of what the swap turns into, and not of a plain pair of antisites. The distances that shorten by 0.4 Å or more, to under 3.6 Å, are 1 Zr–Zr from 3.33 to 2.89 Å, 1 Zr–Zr from 4.08 to 3.00 Å, 2 C–C from 2.36 to 1.35 Å, 4 C–Zr from 3.33 to 2.37 Å, 1 Zr–Zr from 4.08 to 3.57 Å, 1 C–C from 3.33 to 2.65 Å and 2 more, which may include new bonds. Besides, 1 C and 1 Zr move by 1.2 to 1.3 Å.", "A learned potential (PET-OMat) gave DFT its first guess. It also pushed the atoms around this pair to look for other minima, and the lowest that it reached in that way led DFT to the form that counts. Also relaxed: C–Zr (4.08 Å) from its first guess, 0.56 eV higher. C–Zr (2.36 Å) doesn't count, since on relaxing one of the two atoms goes back to its own site."]}, "run_times": {"this_property": ["The learned potential PET-OMat, relaxations of a supercell with an antisite pair, 2 runs (54 atoms, 1 defect position): 18 to 56 s each on 16 vCPUs (Intel Xeon).", "r²SCAN relaxation in a fixed cell, 4 runs (54 atoms, 3×3×3 k-mesh): from 53 s (6 steps) to 6.2 min (8 steps) on 16 vCPUs, summing to 13 min.", "r²SCAN single point, 7 runs (54 atoms): from 77 s (3×3×3 k-mesh, spin-polarised) to 9.1 min (6×6×6 k-mesh) on 16 vCPUs, summing to 21 min.", "r²SCAN single point, 2 runs (2 atoms): 1 s (9×9×9 k-mesh) and 2 s (18×18×18 k-mesh) on 4 vCPUs (AMD EPYC).", "Together these used 9.6 vCPU-hours.", "Its runs, timed or not, include those on the perfect crystal."]}}